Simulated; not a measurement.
{"step": "WBr* → W* + Br*", "face": "W(110)", "about": "Part of a network of reactions for the thermal atomic layer deposition of W on itself. The slab was cut from the crystal at rev-vdW-DF2's lattice (a = 3.172 Å), and is 6.7 Å thick, with its lowest 50% of atoms held. In rev-vdW-DF2's tests of this slab with Cl, CO and an adatom, a finer k-mesh than the energies' moved an energy of adsorption by up to 0.04 eV (2.1%), a wider cell (where the site was the same) by 0.010 eV (0.5%), and more held layers by 0.02 eV (0.8%), where the percentages are of those energies' mean size.", "method": "Plane-wave PAW DFT in our DFT code. rev-vdW-DF2 made the structures and vibrations, from starts that learned potentials proposed, and r²SCAN+rVV10, optB88-vdW and RPBE are single points on those structures. optB88-vdW is close kin to rev-vdW-DF2, so their agreement shows little, and RPBE has no dispersion, so it binds large fragments too weakly. A star marks what is adsorbed. Each fragment is alone in its cell on a clean face, where a film that grows is crowded and rough. Energies are electronic, with no zero-point energy unless they say so. The slab is W64, with its lowest 32 atoms held, in a cell of 1.14 nm² by 22.5 Å, with a dipole correction. Its k-mesh is 3×3 for structures and 3×3 for energies, which are extrapolated from a Gaussian smearing of 0.2 eV. Each energy had a search for lower electronic states. rev-vdW-DF2's also tested for a magnet, and the other methods have spin only where it found one. Wavenumbers are with the slab held still, so by the reduced mass the stretch of a bond to one of its atoms is too low, by up to about half where that atom is much the lighter. Reactants and products are each at their lowest found, and apart, from runs that aren't among those timed here. Atoms count as bonded within 1.22 times the sum of their covalent radii plus 0.1 Å, and hollows of different stacking aren't told apart.", "search": "The learned potential PET-MAD began 18 scans and 40 guesses with the bonds half made, and refined the lowest, which it also tried at 24 other places. Another learned potential climbed from 32 copies of the lowest tops. DFT tried 3 of the lowest paths, and a lower one may exist. Moves between sites and conformers are taken to be faster than the step. One calculator jumped between all these structures, which is the likely cause of any warning on its trajectory's energy.", "known_errors": ["Against 15 barriers of small molecules on Ru, Rh, Ir and NiAl, derived from measurements (three are those of functionals that match molecular beams, one of them RPBE), the mean absolute error was 0.41 eV (46% of the mean size) in rev-vdW-DF2, 0.50 (55%) in r²SCAN+rVV10, 0.35 (39%) in optB88-vdW and 0.16 (18%) in RPBE. On average rev-vdW-DF2 put the 7 from the gas 0.56 eV (77%) too low, the 5 splittings on the surface 0.29 eV (31%) too low and the 3 recombinations 0.28 eV (22%) too high. In rev-vdW-DF2, 29 differences between them of over 0.2 eV (0.87 on average) were 58% off, and 86% had the right sign. So rev-vdW-DF2 missed our pass mark (0.2 eV and 25%, with differences under 50% off and 85% right in sign). RPBE met it. Trends between faces are barely tested. No measured case had a halogen, a precursor or a large ligand, or was on Mo or a silicide.", "In all 26 whole reactions that were checked against tabulated enthalpies (of metal halides, carbonyls and RuO₄), all four methods put the way from the gaseous precursor to the film too far uphill, by a mean 1.6 to 1.9 eV a molecule (47% to 57% of the mean size). Their spread doesn't show this error, and how it's shared among the steps is unknown.", "A random 162 steps were searched again on PET-MAD alone, about three times as hard and from another seed. In rev-vdW-DF2 its top was over 0.1 eV lower (about 14% of a typical barrier) in 24, and that much higher in 11. Only 10 of the lower ones were converged saddles that lead to the products, and those were at most 0.5 eV lower.", "As a test of the program alone, VASP made r²SCAN+rVV10 single points on the same structures for 1099 steps of smaller fragments without spin. Its barriers differed from our DFT code's by a mean 0.004 eV (0.6% of their mean size), and by at most 0.03."], "outcome": "The top is a saddle that was converged on DFT's forces, with a negative curvature along its mode. DFT relaxations from its two sides gave the structures before and after it. Those could stop at 0.05 eV/Å, so either may be a shelf and no true minimum.", "top_above_the_reactants_eV": {"rev-vdW-DF2": 0.23, "r²SCAN+rVV10": 0.29, "optB88-vdW": 0.26, "RPBE": 0.54, "range": "0.31 eV, 94% of their mean size (0.06 eV without RPBE)"}, "reaction_energy_eV": {"rev-vdW-DF2": -0.19, "r²SCAN+rVV10": -0.2, "optB88-vdW": -0.12, "RPBE": 0.14, "range": "0.34 eV, 209% of their mean size (0.08 eV without RPBE)", "signs": "differ, but only by RPBE's"}, "rates": {"about": "By transition-state theory, at kT/h over the highest in free energy of the top and the two sides, with no tunnelling, diffusion or count of equivalent paths. Where two fragments meet, a constant is per site, and is to be multiplied by both coverages. The adsorbate's atoms vibrate harmonically on a rigid slab, with imaginary modes and those under 50 cm⁻¹ raised to that, which understates the entropy of what is loosely bound.", "°C": [200, 300, 400], "forward": {"rev-vdW-DF2_zero_point_change_to_the_top_eV": -0.01, "rev-vdW-DF2_prefactor_over_the_top_at_300_°C_per_s": "2.4e+12", "log10_rate_constant_per_s": {"rev-vdW-DF2": [10.0, 10.4, 10.7], "r²SCAN+rVV10": [9.4, 9.9, 10.3], "optB88-vdW": [9.7, 10.2, 10.5], "RPBE": [6.7, 7.7, 8.4], "range": [3.3, 2.7, 2.3], "range_without_RPBE": [0.6, 0.5, 0.4]}}, "backward": {"rev-vdW-DF2_zero_point_change_to_the_top_eV": -0.01, "rev-vdW-DF2_prefactor_over_the_top_at_300_°C_per_s": "3.8e+12", "log10_rate_constant_per_s": {"rev-vdW-DF2": [8.1, 8.9, 9.5], "r²SCAN+rVV10": [7.4, 8.3, 9.0], "optB88-vdW": [8.6, 9.3, 9.8], "RPBE": [8.4, 9.2, 9.7], "range": [1.2, 1.0, 0.8], "range_without_RPBE": [1.2, 1.0, 0.8]}}}, "in_rev-vdW-DF2": {"apart": {"WBr*": "W to 4 W", "W*": "W to 4 W", "Br*": "Br to 3 W"}, "along_the_path": {"before": {"eV_against_the_top_on_the_structures_mesh": -0.12, "parting_W1–Br2_Å": 2.6, "bonded": "W to 4 W; Br to 1 W"}, "top": {"eV_against_the_top_on_the_structures_mesh": 0.0, "parting_W1–Br2_Å": 2.94, "bonded": "W to 4 W; Br to 2 W"}, "after": {"eV_against_the_top_on_the_structures_mesh": -0.35, "parting_W1–Br2_Å": 4.08, "bonded": "W to 4 W; Br to 3 W"}}, "at_the_top": {"bonds_to_the_slab_Å": {"W1–W(s)": [2.45, 2.46, 2.66, 2.99], "Br2–W(s)": [2.65, 3.09]}, "own_bonds_Å": {"W1–Br2": 2.94}, "bader_charge_e": -0.53, "bader_charges_e": {"W1": -0.02, "Br2": -0.51}, "work_function_eV": {"clean": 5.02, "with_it": 4.67}, "d_band_centre_of_the_bonded_atoms_when_clean_eV": 0.0, "largest_move_of_a_slab_atom_Å": 0.11, "wavenumbers_cm-1": "60i 31 57 115 149 185", "structure_Å": "W1 0.00 0.00 1.84; Br2 1.99 -2.04 2.57; W(s) 1.67 -1.12 0.11; W(s) 0.77 1.47 0.02; W(s) -1.10 -1.17 -0.01; W(s) -1.97 1.43 0.11; W(s) 2.59 -3.72 0.05"}}, "run_times": ["a search for a fragment's poses with the learned potential PET-MAD (66 atoms): 63 s on 16 vCPUs (AMD EPYC).", "a search for a step's saddles with the learned potential PET-MAD (66 atoms): 314 s on 16 vCPUs (AMD EPYC).", "rev-vdW-DF2 search for a saddle and its ends in our DFT code, with the learned potential PET-MAD choosing the steps, 2 runs (66 atoms): 1,941 to 3,017 s each on 16 vCPUs (Intel Xeon).", "rev-vdW-DF2 relaxation of a slab in our DFT code (64 atoms): 78 s on 16 vCPUs (Intel Xeon).", "rev-vdW-DF2 single point on a slab in our DFT code, with a search for lower electronic states, 3 runs (64 to 66 atoms): 35 to 346 s each on 16 vCPUs (AMD EPYC).", "r²SCAN+rVV10 single point on a slab in our DFT code, with a search for lower electronic states, 2 runs (64 to 66 atoms): 118 to 196 s each on 16 vCPUs (AMD EPYC, Intel Xeon).", "optB88-vdW single point on a slab in our DFT code, with a search for lower electronic states, 2 runs (64 to 66 atoms): 75 to 145 s each on 16 vCPUs (AMD EPYC, Intel Xeon).", "RPBE single point on a slab in our DFT code, with a search for lower electronic states, 2 runs (64 to 66 atoms): 36 to 89 s each on 16 vCPUs (AMD EPYC, Intel Xeon).", "searches for saddles and their ends with a learned potential, and not DFT (66 atoms): 14 s on one shared H100.", "rev-vdW-DF2 force constants of an adsorbate by finite differences in our DFT code (66 atoms): 512 s on 16 vCPUs (AMD EPYC)."]}